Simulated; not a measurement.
{"formula": "CsTa(PO4)2", "space_group": "C2/m", "property": "infrared spectrum", "method": {"name": "r²SCAN, from the harmonic vibrations at Γ and the Born charges", "program": "dft", "known_error": "In our tests of r²SCAN on 200 measured infrared and Raman lines of 41 crystals, half of the frequencies were within 1.6% and nine in ten within 7%, soft ones worst, but no intensity was compared with a measurement."}, "notes": ["By symmetry, the optical modes are 9Ag + 6Bg, seen in Raman spectra alone; and 7Au + 11Bu, seen in infrared spectra alone.", "Only a few kinds of bond are examined in naming a mode's motion, so it may also stretch others.", "The lines are at their harmonic, transverse frequencies. Stability away from Γ wasn't calculated. Intensities are areas, averaged over directions and for a mole of the formula as it's written. A relative one has the largest as 100, and is null where symmetry forbids the line. Brackets give the direction of the field that is absorbed. Only the main shares of the kinetic energy are given.", "The values leave out spin–orbit coupling.", "The remaining notes are on the crystal's structure and ground state.", "In a wide-gap oxide of Ti, V, Nb, Ta, Mo or W, the gap in r²SCAN is typically 0 to 15% below the measured edge of absorption, by our tests."], "caution": "Some of these results are doubtful; see the notes after them.", "structure": {"cell": {"a": 8.737, "b": 5.246, "c": 8.879, "beta": 93.39}, "sites": [["Cs", "2a", 0, 0, 0], ["Ta", "2c", 0, 0, 0.5], ["P", "4i", 0.3563, 0, 0.6922], ["O", "4i", 0.2113, 0, 0.5813], ["O", "4i", 0.322, 0, 0.8531], ["O", "8j", 0.0486, 0.2636, 0.3521]], "relaxed_in": "r²SCAN", "starting_structure": "a calculated one from the Materials Project"}, "values": {"infrared_active_lines": 18, "strongest_line_cm-1": 899, "its_intensity_km_per_mol": 4118, "total_intensity_km_per_mol": 13656, "highest_polar_longitudinal_frequency_cm-1": 1290, "lines": [{"frequency_cm-1": 36, "symmetry": "Bg", "relative_intensity": null, "raman_active": true, "kinetic_energy": "O 100%", "motion": "turns PO₄ groups"}, {"frequency_cm-1": 48, "symmetry": "Bu (⊥ b)", "relative_intensity": 0, "raman_active": false, "kinetic_energy": "Cs 73%, Ta 15%"}, {"frequency_cm-1": 51, "symmetry": "Au (∥ b)", "relative_intensity": 0, "raman_active": false, "kinetic_energy": "Cs 73%, Ta 15%"}, {"frequency_cm-1": 70, "symmetry": "Bu (⊥ b)", "relative_intensity": 1, "raman_active": false, "kinetic_energy": "Cs 73%"}, {"frequency_cm-1": 112, "symmetry": "Bg", "relative_intensity": null, "raman_active": true, "kinetic_energy": "O 89%", "motion": "turns PO₄ groups"}, {"frequency_cm-1": 128, "symmetry": "Ag", "relative_intensity": null, "raman_active": true, "kinetic_energy": "O 89%", "motion": "turns PO₄ groups"}, {"frequency_cm-1": 159, "symmetry": "Bu (⊥ b)", "relative_intensity": 0, "raman_active": false, "kinetic_energy": "O 89%", "motion": "turns PO₄ groups"}, {"frequency_cm-1": 160, "symmetry": "Au (∥ b)", "relative_intensity": 1, "raman_active": false, "kinetic_energy": "O 95%", "motion": "turns PO₄ groups"}, {"frequency_cm-1": 226, "symmetry": "Ag", "relative_intensity": null, "raman_active": true, "kinetic_energy": "O 79%, P 21%", "motion": "shifts PO₄ groups"}, {"frequency_cm-1": 228, "symmetry": "Au (∥ b)", "relative_intensity": 0, "raman_active": false, "kinetic_energy": "O 96%", "motion": "turns PO₄ groups"}, {"frequency_cm-1": 233, "symmetry": "Bu (⊥ b)", "relative_intensity": 25, "raman_active": false, "kinetic_energy": "O 48%, Ta 45%"}, {"frequency_cm-1": 234, "symmetry": "Bg", "relative_intensity": null, "raman_active": true, "kinetic_energy": "O 90%"}, {"frequency_cm-1": 244, "symmetry": "Au (∥ b)", "relative_intensity": 23, "raman_active": false, "kinetic_energy": "O 60%, Ta 37%"}, {"frequency_cm-1": 330, "symmetry": "Ag", "relative_intensity": null, "raman_active": true, "kinetic_energy": "O 70%, P 30%", "motion": "shifts PO₄ groups"}, {"frequency_cm-1": 347, "symmetry": "Bu (⊥ b)", "relative_intensity": 7, "raman_active": false, "kinetic_energy": "O 47%, Ta 42%"}, {"frequency_cm-1": 382, "symmetry": "Bu (⊥ b)", "relative_intensity": 0, "raman_active": false, "kinetic_energy": "O 98%", "motion": "bends PO₄ groups"}, {"frequency_cm-1": 387, "symmetry": "Au (∥ b)", "relative_intensity": 7, "raman_active": false, "kinetic_energy": "O 97%", "motion": "bends PO₄ groups"}, {"frequency_cm-1": 421, "symmetry": "Ag", "relative_intensity": null, "raman_active": true, "kinetic_energy": "O 98%", "motion": "bends PO₄ groups"}, {"frequency_cm-1": 447, "symmetry": "Bg", "relative_intensity": null, "raman_active": true, "kinetic_energy": "O 100%", "motion": "bends PO₄ groups"}, {"frequency_cm-1": 509, "symmetry": "Bu (⊥ b)", "relative_intensity": 9, "raman_active": false, "kinetic_energy": "O 69%, P 30%", "motion": "bends PO₄ groups"}, {"frequency_cm-1": 538, "symmetry": "Ag", "relative_intensity": null, "raman_active": true, "kinetic_energy": "O 74%, P 26%", "motion": "bends PO₄ groups"}, {"frequency_cm-1": 592, "symmetry": "Bg", "relative_intensity": null, "raman_active": true, "kinetic_energy": "P 50%, O 50%", "motion": "bends PO₄ groups"}, {"frequency_cm-1": 601, "symmetry": "Au (∥ b)", "relative_intensity": 0, "raman_active": false, "kinetic_energy": "O 53%, P 42%", "motion": "bends PO₄ groups"}, {"frequency_cm-1": 624, "symmetry": "Bu (⊥ b)", "relative_intensity": 4, "raman_active": false, "kinetic_energy": "O 52%, P 43%", "motion": "bends PO₄ groups"}, {"frequency_cm-1": 626, "symmetry": "Ag", "relative_intensity": null, "raman_active": true, "kinetic_energy": "O 58%, P 42%", "motion": "bends PO₄ groups"}, {"frequency_cm-1": 898, "symmetry": "Bu (⊥ b)", "relative_intensity": 99, "raman_active": false, "kinetic_energy": "O 71%, P 29%", "motion": "stretches P–O antisymmetrically"}, {"frequency_cm-1": 899, "symmetry": "Au (∥ b)", "relative_intensity": 100, "raman_active": false, "kinetic_energy": "O 66%, P 34%", "motion": "stretches P–O antisymmetrically"}, {"frequency_cm-1": 928, "symmetry": "Bg", "relative_intensity": null, "raman_active": true, "kinetic_energy": "O 72%, P 28%", "motion": "stretches P–O antisymmetrically"}, {"frequency_cm-1": 934, "symmetry": "Ag", "relative_intensity": null, "raman_active": true, "kinetic_energy": "O 75%, P 25%", "motion": "stretches P–O antisymmetrically"}, {"frequency_cm-1": 1044, "symmetry": "Bu (⊥ b)", "relative_intensity": 16, "raman_active": false, "kinetic_energy": "O 97%", "motion": "stretches P–O symmetrically"}, {"frequency_cm-1": 1097, "symmetry": "Ag", "relative_intensity": null, "raman_active": true, "kinetic_energy": "O 100%", "motion": "stretches P–O symmetrically"}, {"frequency_cm-1": 1223, "symmetry": "Bu (⊥ b)", "relative_intensity": 36, "raman_active": false, "kinetic_energy": "O 59%, P 41%", "motion": "stretches P–O antisymmetrically"}, {"frequency_cm-1": 1290, "symmetry": "Ag", "relative_intensity": null, "raman_active": true, "kinetic_energy": "O 58%, P 42%", "motion": "stretches P–O antisymmetrically"}]}, "ground_state": {"method": "r²SCAN", "program": "dft", "energy_above_hull_meV_per_atom": 0, "magnetic_order": "none"}, "notes_on_the_results": {"notes": ["The second strongest line, at 898 cm⁻¹, is 99% as strong as the strongest, so a small error could make them change places.", "The Born charges, as means over directions and each element's atoms, are 1.35 for Cs, 6.49 for Ta, 4.29 for P and −2.05 for O. A line's dipole needn't follow from the mean Born charges, since their principal values run from 4.82 to 7.44 for Ta and from −4.68 to −0.89 for O."]}, "run_times": {"this_property": ["r²SCAN DFPT Γ-point phonons, permittivity and Born charges with their ground state (12 atoms, 50 k-points, further k-points of its own for the field's response): 20 s on 16 vCPUs (AMD EPYC)."]}}